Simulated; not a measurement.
{"formula": "CsRbGeO3", "space_group": "C2/m", "property": "spin–orbit splittings at the band edges", "method": {"name": "r²SCAN with spin–orbit coupling", "program": "dft", "known_error": "In our tests on 11 semiconductors with no atom heavier than tellurium, r²SCAN's split-off energies were typically 5% under the measured ones (in Carrier and Wei, arXiv:cond-mat/0403409), while its gaps are usually too narrow, and its spin splittings have had only one test against measurement (Sakano et al., arXiv:1205.3005)."}, "notes": ["The bands, and so the gap, were made self-consistent with spin–orbit coupling, with no atom moved.", "The crystal has an inversion, which with time reversal keeps every level twofold, so no band's spins are split.", "Coordinates of k are in the reciprocal axes of the conventional cell.", "The remaining notes are on the crystal's structure and ground state.", "The gap in r²SCAN is typically 20 to 30% too narrow, by our tests."], "values": {"r²SCAN_gap_without_the_coupling_eV": 4.06, "r²SCAN_gap_with_the_coupling_eV": 4.06, "valence_top_at": "near k = (0.83, 0, −0.58)", "conduction_bottom_at": "Γ", "valence_spin_splitting_meV": 0, "valence_spin_splitting_coefficient_α_eV_Å": 0, "conduction_spin_splitting_meV": 0, "conduction_spin_splitting_coefficient_α_eV_Å": 0}, "structure": {"cell": {"a": 11.945, "b": 6.232, "c": 8.507, "beta": 128.42}, "sites": [["Cs", "4i", 0.1896, 0, 0.7939], ["Rb", "4i", 0.4395, 0, 0.6654], ["Ge", "4i", 0.1233, 0, 0.1872], ["O", "4g", 0, 0.2058, 0], ["O", "4i", 0.1235, 0, 0.3891], ["O", "4i", 0.2853, 0, 0.2336]], "relaxed_in": "r²SCAN", "starting_structure": "a calculated one, made by putting other elements into a structure from the Materials Project or the Crystallography Open Database and relaxing it with the learned potential PET-OMat"}, "ground_state": {"method": "r²SCAN", "program": "dft", "energy_above_hull_meV_per_atom": 2, "magnetic_order": "none"}, "notes_on_the_results": {"notes": ["Without the coupling, neither edge is a threefold level that lies clear of the other bands, so no split-off energy is given."]}, "run_times": {"this_property": ["r²SCAN+SOC single point with band energies (12 atoms, 45 k-points, with a search for the band edges over many further k-points): 38 s on 16 vCPUs (Intel Xeon)."]}}